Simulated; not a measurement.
{"series": "The residual resistivity of Ir (fcc) with F on sites of Ir", "what_changes": "their number", "about": "These values are gathered from the members' own records, and the series may have further members that aren't given here. A pair of members is compared in the methods that have both. The methods disagree on it if two put it in opposite orders, each by more than any stated margin, and it's otherwise too close to tell if one is within that margin. Signs are counted likewise. A percentage is null where the mean size is within the margin. Agreement between methods doesn't show that they're right.", "quantities": [{"quantity": "the residual resistivity, in µΩ·cm", "methods_and_checks": ["The Kubo–Greenwood formula on plane-wave DFT in VASP, with our own extrapolation from an added scattering rate η to none, in three random supercells of about 200 sites, with their atoms at rest after relaxations by a learned potential and then PBEsol. The cells' scatter leaves a value unsure by several per cent or more, in all the methods alike, so close members' order is unsure. We didn't calculate whether a crystal would hold so much disorder. We compared about 680 of our results with about 3 defects for each 100 sites, in PBEsol, with the dilute limit by another method and program, which they needn't match exactly. In hosts with ample carriers, about 530 defects with no spin gave a median of 0.99 times that limit, with four fifths between 0.78 and 1.22 times, and all between 0.3 and 2.5. Another 70 weak scatterers, whose limit is under 5 µΩ·cm, gave 0.8 to 2.3 times, and 34 that were run with spin 0.2 to 1.9. In semimetals and other hosts with few carriers, 46 gave 0.1 to 3.3 times. That leaves out the cases that we call unresolved and ten whose guests lay in another place, and no larger amount was compared. The functionals share these errors, so their spread is no bound on them. This method narrowly passed its lab check on crystals. r²SCAN (or PBEsol, for three with moments) was off by a factor of 1.32 on average, where our limit for passing is 1.35, against the measured residual resistivities of 21 crystals with 2 to 26% of vacancies or solutes. It gave 0.6 to 1.3 times the measured value, but 3.5 times for one nitride whose perfect crystal is unstable. It put in the right order all ten pairs that differ only in amount, and whose measured values differ by over 20%. None had interstitials or exchanged atoms, and none was of NiAl, TiN, Ru, Mo, Rh or Ir."], "members": [{"member": "2.9 for each 100 of all its sites", "note": "In the relaxation up to 3 of a cell's atoms on sites moved by over 0.6 Å, so many of its defects may have changed their form, and the name says only how they began. A relaxation stopped early, with forces of up to 0.22 eV/Å and pressures of up to 0.1 GPa.", "r²SCAN": 14.5, "PBEsol": 14.4, "LDA": 14.3}, {"member": "5.8 for each 100 of all its sites", "note": "In the relaxation up to 7 of a cell's atoms on sites moved by over 0.6 Å, so many of its defects may have changed their form, and the name says only how they began.", "r²SCAN": 27.9, "PBEsol": 27.3, "LDA": 27.1}, {"member": "12.0 for each 100 of all its sites", "note": "In the relaxation up to 11% of a cell's atoms on sites moved by over 0.6 Å, so the lattice has partly rebuilt itself, and the name says only how it began.", "r²SCAN": 56.7, "PBEsol": 54.9, "LDA": 54.3}], "agreement": {"margin": 2.0, "all methods": {"on_each_member's_sign": {"agree": 3, "disagree": 0}, "on_each_pair's_order": {"agree": 3, "disagree": 0}}, "PBEsol against r²SCAN": {"on_each_member's_sign": {"agree": 3, "disagree": 0}, "on_each_pair's_order": {"agree": 3, "disagree": 0}, "mean_difference": -0.833, "mean_absolute_difference_as_percent_of_the_mean_size": 2.5, "mean_absolute_difference_in_changes_between_members_as_percent_of_their_mean_size": 4.0}, "LDA against r²SCAN": {"on_each_member's_sign": {"agree": 3, "disagree": 0}, "on_each_pair's_order": {"agree": 3, "disagree": 0}, "mean_difference": -1.13, "mean_absolute_difference_as_percent_of_the_mean_size": 3.4, "mean_absolute_difference_in_changes_between_members_as_percent_of_their_mean_size": 5.2}}}]}